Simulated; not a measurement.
{"material": "amorphous Hf₃₆Ta₃₃Si₃₁ oxide", "nominal_atomic_percent": {"Hf": 11.37, "O": 68.4, "Si": 9.79, "Ta": 10.43}, "how_its_cells_were_made": "The learned potential PET-MAD-S 1.6 cooled 6 melts of about 99 atoms (starting temperature 4400 to 4500 K) at 96 to 99 K/ps, with its pressure corrected to DFT's, to 45% of their starting temperature, and then to 300 K in a few ps. VASP, in r²SCAN+rVV10 without spin, then relaxed each glass's atoms and volume at 0 K. Springs kept the hot anions from pairing. So fast a quench leaves more disorder than a real glass has, and the composition may really crystallise or unmix.", "cell": "Number 2 of 6. One cell's values scatter about the glass's.", "atoms_in_the_cell": {"Hf": 11, "O": 67, "Si": 10, "Ta": 10}, "structure": {"method": "A learned potential's quench, last relaxed in r²SCAN+rVV10 by our DFT code.", "cubic_cell_side_angstrom": 11.239, "positions_angstrom": {"Hf": [[2.46, 3.24, 2.88], [11.05, 1.49, 5.22], [4.81, 8.93, 1.15], [5.02, 5.18, 1.27], [6.2, 7.75, 9.95], [0.27, 1.38, 8.31], [8.75, 10.73, 3.96], [10.43, 6.81, 8.31], [11.03, 9.71, 6.23], [7.86, 11.04, 0.2], [2.11, 0.3, 0.25]], "O": [[1.81, 6.76, 3.99], [7.53, 10.58, 7.21], [3.03, 3.75, 4.78], [9.14, 1.6, 0.4], [9.0, 1.45, 4.4], [8.49, 7.28, 7.78], [9.97, 2.33, 9.07], [8.08, 6.03, 4.73], [0.7, 2.32, 3.72], [9.74, 3.5, 5.39], [1.13, 9.26, 0.13], [3.47, 4.33, 7.88], [8.52, 10.7, 2.11], [5.89, 9.47, 2.7], [9.16, 9.1, 5.21], [6.2, 0.91, 0.66], [0.83, 0.24, 6.64], [7.3, 3.6, 4.29], [1.15, 6.42, 7.9], [4.4, 8.93, 10.37], [10.69, 9.09, 8.24], [1.4, 8.75, 5.77], [6.53, 4.3, 8.27], [0.44, 1.1, 1.07], [3.79, 10.74, 1.06], [5.04, 2.23, 8.8], [6.44, 5.43, 2.61], [7.41, 1.92, 7.45], [5.33, 7.0, 0.51], [4.53, 3.22, 2.05], [10.1, 4.94, 7.68], [5.73, 8.83, 8.23], [4.66, 9.84, 5.07], [1.08, 6.9, 1.46], [6.9, 10.74, 4.78], [0.23, 0.11, 9.91], [2.39, 7.1, 10.38], [11.05, 7.45, 10.27], [3.2, 5.39, 2.24], [7.36, 6.12, 10.05], [5.53, 4.27, 10.78], [4.59, 10.87, 7.44], [9.46, 3.37, 2.73], [0.37, 2.83, 6.79], [7.93, 3.52, 10.28], [10.4, 3.69, 11.22], [1.08, 3.83, 1.63], [10.75, 10.85, 4.51], [5.28, 3.05, 6.36], [5.5, 5.43, 5.06], [2.71, 1.4, 2.19], [2.69, 10.89, 9.65], [6.71, 9.3, 11.22], [0.52, 5.15, 5.58], [10.58, 7.37, 6.29], [4.8, 6.53, 8.99], [9.74, 0.55, 7.21], [3.19, 6.27, 6.42], [6.71, 8.13, 5.88], [8.11, 0.34, 9.49], [2.89, 8.28, 8.11], [3.33, 8.03, 2.15], [1.9, 2.29, 9.03], [2.95, 4.75, 10.2], [9.34, 9.63, 10.95], [5.1, 0.69, 3.32], [3.48, 1.86, 11.11]], "Si": [[10.8, 4.21, 6.45], [8.25, 0.61, 7.92], [6.11, 2.82, 7.73], [6.84, 4.61, 9.84], [9.29, 2.73, 10.47], [8.79, 3.05, 4.15], [5.54, 10.48, 3.89], [6.81, 5.16, 4.14], [1.17, 7.58, 0.01], [2.37, 6.8, 2.47]], "Ta": [[4.12, 4.52, 6.01], [4.65, 1.34, 1.6], [10.88, 9.59, 10.08], [3.48, 3.06, 9.58], [10.84, 2.7, 1.53], [5.94, 9.83, 6.57], [1.42, 6.85, 5.85], [3.81, 9.7, 8.77], [3.03, 6.21, 8.77], [8.42, 7.48, 5.93]]}}, "density": {"method": "The volume that VASP's r²SCAN+rVV10 gave after the learned potential's quench.", "known_error": "It was 4% from the measured density (root mean square) in 45 oxide glasses and dense films.", "g_per_cm3": 5.99}, "thermal_conductivity": {"method": "Calculated by the harmonic theory of Allen and Feldman, in r²SCAN+rVV10 without spin, by our plane-wave PAW DFT code. That relaxed the cell's atoms again at its volume, to 0.003 eV/Å, and found its force constants by perturbation theory, at 500 eV and Γ. They were interpolated to 4×4×4 wavevectors, with the long-ranged forces of the Born charges. A mode's diffusivity sums its couplings to the others by the heat flux, and we gave that sum's delta function a Gaussian's standard deviation of 1.2 meV, which is four spacings of the lower half of the modes. The modes have Bose–Einstein statistics, and the structure is frozen at every temperature. Anharmonicity, the long free paths of sound waves, any electrons' heat and a film's interfaces are left out.", "known_error": "It usually reads low, and it failed its check on films. For about 55 bulk oxide glasses at room temperature, it gave a median 0.8 of the measured value, and 0.65 to 1.1 for eight in ten. About a quarter of those were measured as diffusivities, which we multiplied by our own heat capacities. For 19 oxide and nitride films the median was 0.8 too, but that range was 0.5 to 1.6, and it predicted the changes between one laboratory's films no better than assuming none. In–Zn and In–Ga–Zn oxides read 0.45 to 0.75, and no oxide of Hf or Zr could be checked. Other temperatures are nearly unchecked, and the cold values can be much lower still, as Si₃N₄'s was at 100 K.", "at_300_k_w_per_m_k": 0.595, "along_x_y_and_z_at_300_k_w_per_m_k": [0.544, 0.611, 0.628], "by_temperature_w_per_m_k": {"100 K": 0.321, "150 K": 0.423, "200 K": 0.497, "250 K": 0.552, "300 K": 0.595, "400 K": 0.652, "500 K": 0.688, "600 K": 0.71}}, "dielectric_response": {"method": "Perturbation theory in r²SCAN+rVV10 by our DFT code, on a shifted 2×2×2 mesh, with the ions' part from the harmonic modes at Γ. One soft mode can dominate that part in a cell.", "known_error": "These weren't themselves checked against measurements. In 356 oxide cells both constants were a median 2% above those of a method in VASP, whose static constant erred by about 25% against measured oxides. That one was 1.6 to 1.8 times too high for five of nine films with much La or Zr, and only 0.4 to 0.6 of the four highest measured constants, those of Nb₂O₅, SrTa₂O₆, LaLuO₃ and a bismuth borate.", "electronic_dielectric_constant": 3.31, "static_dielectric_constant": 11.1, "mean_born_charges_e": {"Hf": 4.88, "O": -2.13, "Si": 3.66, "Ta": 5.24}}, "run_times": ["r²SCAN+rVV10 relaxation, perturbation theory with a field and Allen–Feldman sums in our DFT code (98 atoms): 681 s on 16 vCPUs (AMD EPYC)."]}